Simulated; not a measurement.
{"series": "Loss of Et from TaEt3Z (Z doubly bound) as a radical, in the gas", "what_changes": "the ligand Z, which stays", "about": "These values are gathered from the members' own records, and the series may have further members that aren't given here. A pair of members is compared in the methods that have both. The methods disagree on it if two put it in opposite orders, each by more than any stated margin, and it's otherwise too close to tell if one is within that margin. Signs are counted likewise. A percentage is null where the mean size is within the margin. Agreement between methods doesn't show that they're right.", "quantities": [{"quantity": "the reaction's enthalpy at 298 K, in kJ/mol", "methods_and_checks": ["Single points, in Gaussian bases, on PBE0-D3(BJ) structures, with shared vibrational and spin–orbit terms. CCSD(T) is in a triple-zeta basis, with MP2's correction to quadruple zeta. A member may never have been made. The check that follows covers only the members that are marked as within it. On 30 measured transition metals' bond enthalpies (nearly all to F, Cl or methyl, and none of them to Zr or Hf), ωB97M-V is off by a mean of 18 kJ/mol (4.8%), and passes the marks that were set beforehand."], "members": [{"member": "Ta(O)Et3 (Z = O)", "note": "It's within the check.", "ωB97M-V": 310.6, "PBE0-D3(BJ)": 299.3, "r²SCAN-D4": 286.4, "ωB97M(2)": 312.8, "CCSD(T)": 309.3}, {"member": "Ta(NEt)Et3 (Z = NEt, ethylimido)", "note": "It's within the check.", "ωB97M-V": 309.5, "PBE0-D3(BJ)": 299.7, "r²SCAN-D4": 284.1, "ωB97M(2)": 311.3, "CCSD(T)": 308.0}, {"member": "Ta(NtBu)Et3 (Z = NtBu, tert-butylimido)", "note": "It's within the check.", "ωB97M-V": 310.8, "PBE0-D3(BJ)": 299.9, "r²SCAN-D4": 285.9, "ωB97M(2)": 313.0, "CCSD(T)": 309.3}], "agreement": {"margin": 4.0, "all methods": {"on_each_member's_sign": {"agree": 3, "disagree": 0}, "on_each_pair's_order": {"agree": 0, "disagree": 0, "too_close_to_tell": 3}}, "PBE0-D3(BJ) against ωB97M-V": {"on_each_member's_sign": {"agree": 3, "disagree": 0}, "on_each_pair's_order": {"agree": 0, "disagree": 0, "too_close_to_tell": 3}, "mean_difference": -10.7, "mean_absolute_difference_as_percent_of_the_mean_size": 3.4, "mean_absolute_difference_in_changes_between_members_as_percent_of_their_mean_size": null}, "r²SCAN-D4 against ωB97M-V": {"on_each_member's_sign": {"agree": 3, "disagree": 0}, "on_each_pair's_order": {"agree": 0, "disagree": 0, "too_close_to_tell": 3}, "mean_difference": -24.8, "mean_absolute_difference_as_percent_of_the_mean_size": 8.0, "mean_absolute_difference_in_changes_between_members_as_percent_of_their_mean_size": null}, "ωB97M(2) against ωB97M-V": {"on_each_member's_sign": {"agree": 3, "disagree": 0}, "on_each_pair's_order": {"agree": 0, "disagree": 0, "too_close_to_tell": 3}, "mean_difference": 2.07, "mean_absolute_difference_as_percent_of_the_mean_size": 0.7, "mean_absolute_difference_in_changes_between_members_as_percent_of_their_mean_size": null}, "CCSD(T) against ωB97M-V": {"on_each_member's_sign": {"agree": 3, "disagree": 0}, "on_each_pair's_order": {"agree": 0, "disagree": 0, "too_close_to_tell": 3}, "mean_difference": -1.43, "mean_absolute_difference_as_percent_of_the_mean_size": 0.5, "mean_absolute_difference_in_changes_between_members_as_percent_of_their_mean_size": null}}}, {"quantity": "the length of the bond that breaks, in Å", "methods_and_checks": ["Relaxed in PBE0-D3(BJ), in the DFT code. On 33 measured gas-phase bond lengths, PBE0-D3(BJ) is off by a mean of 0.009 Å (0.5%), and passes the marks that were set beforehand."], "members": [{"member": "Ta(O)Et3 (Z = O)", "PBE0-D3(BJ)": 2.151}, {"member": "Ta(NEt)Et3 (Z = NEt, ethylimido)", "PBE0-D3(BJ)": 2.158}, {"member": "Ta(NtBu)Et3 (Z = NtBu, tert-butylimido)", "PBE0-D3(BJ)": 2.157}]}]}